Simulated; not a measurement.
{"formula": "CaPdCl6", "space_group": "P-31c", "property": "spin–orbit splittings at the band edges", "method": {"name": "r²SCAN with spin–orbit coupling", "program": "dft", "known_error": "In our tests on 11 semiconductors with no atom heavier than tellurium, r²SCAN's split-off energies were typically 5% under the measured ones (in Carrier and Wei, arXiv:cond-mat/0403409), while its gaps are usually too narrow, and its spin splittings have had only one test against measurement (Sakano et al., arXiv:1205.3005)."}, "notes": ["The bands, and so the gap, were made self-consistent with spin–orbit coupling, with no atom moved.", "The crystal has an inversion, which with time reversal keeps every level twofold, so no band's spins are split.", "Coordinates of k are in the reciprocal axes of the conventional cell.", "The remaining notes are on the crystal's structure and ground state.", "In our tests on compounds of Rh, Ir, Pd, Pt or Au with oxygen or a halogen, the gap in r²SCAN+rVV10 was typically 30 to 50% narrower than HSE06's, which may itself be too wide."], "structure": {"cell": {"a": 6.491, "c": 11.368}, "sites": [["Ca", "2a", 0, 0, 0.25], ["Pd", "2c", "1/3", "2/3", 0.25], ["Cl", "12i", 0.041, 0.3784, 0.1284]], "relaxed_in": "r²SCAN+rVV10", "starting_structure": "a guess, made by putting other elements into another crystal's structure, and relaxing or resizing it with learned potentials"}, "values": {"r²SCAN_gap_without_the_coupling_eV": 1.87, "r²SCAN_gap_with_the_coupling_eV": 1.86, "valence_top_at": "near k = (0.67, −0.33, 0.33)", "conduction_bottom_at": "near k = (0.44, −0.22, 0.33)", "valence_spin_splitting_meV": 0, "valence_spin_splitting_coefficient_α_eV_Å": 0, "conduction_spin_splitting_meV": 0, "conduction_spin_splitting_coefficient_α_eV_Å": 0}, "ground_state": {"method": "r²SCAN+rVV10", "program": "dft", "energy_above_hull_meV_per_atom": 0, "magnetic_order": "none"}, "notes_on_the_results": {"notes": ["Without the coupling, neither edge is a threefold level that lies clear of the other bands, so no split-off energy is given.", "The remaining notes are on the crystal's structure and ground state.", "The crystal's relaxation began in space group C2/c with 16 atoms in the primitive cell, and ended within 0.03 Å of the higher symmetry of space group P-31c."]}, "run_times": {"this_property": ["r²SCAN single point (16 atoms, 24 k-points): 13 s on 4 vCPUs (AMD EPYC).", "r²SCAN single point (16 atoms, 96 k-points): 12 s on 16 vCPUs (Intel Xeon).", "r²SCAN single point with band energies, 2 runs (16 atoms, 24 k-points): 13 s (bands at 50 k-points) and 14 s (bands at 45 k-points) on 16 vCPUs (Intel Xeon).", "r²SCAN single point with band energies (16 atoms, 24 k-points, bands at 22 k-points): 11 s on 4 vCPUs (AMD EPYC).", "r²SCAN+SOC single point with band energies (16 atoms, 24 k-points, with a search for the band edges over many further k-points): 15 s on 16 vCPUs (Intel Xeon).", "Together these used 16 vCPU-minutes."]}}